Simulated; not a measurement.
{"formula": "VWCr2", "space_group": "P4/mmm", "property": "optical response and colour of a metal", "method": {"name": "r²SCAN", "program": "dft", "known_error": "In our tests on 21 metals, its reflectance near 633 nm missed the measured one by 4 percentage points in the median, but by 19 to 28 in copper, TiN and AuAl₂, and in an earlier test by 38 in VN."}, "notes": ["The spectrum is that of independent particles, without local fields or spin–orbit coupling. The free electrons' damping isn't calculated, but taken as 0.1 eV. The transitions between bands are smeared by 0.1 eV, and their lifetimes, which would smooth peaks and dips, are left out.", "A reflectance is a flat surface's at normal incidence, and the colour is that of its mirror reflection in daylight. They and ε are means over polarisations. The film is free-standing and has that mean ε, and the sunlight is AM1.5G. The sphere is far smaller than the wavelength, and a value for a range is a mean over photon energy.", "These are the figures of the magnetic order that is given, and can change much with that order. The plasma energy and colour can be far off if the moments are false.", "The lowest plasmon is taken as the first energy at which ε₁ rises through zero with an ε₂ under 2, or under 5 if that zero is sharp. The strongest peak of energy loss can lie far higher. Over 8 eV ε₁ often grazes zero, so the plasmon can be many eV wide, and another zero could have counted. Its energy hasn't been tested against measurement.", "The remaining notes are on the crystal's structure and ground state.", "r²SCAN puts the magnetic metals Cr, Fe and Co too low in energy beside many of their compounds, so one that has been made can seem unstable, most of all where that element is among its competing phases.", "r²SCAN can give a metal moments that are too large, or that the real one lacks, and can choose the wrong order."], "values": {"unscreened_plasma_energy_of_free_electrons_eV": 5.99, "polarisation_of_plasmon_and_onset": "none, as they are those of the mean ε", "lowest_plasmon_eV": 11.31, "interband_onset_eV": null, "reflectance_percent": {"450 nm": 58, "550 nm": 60, "633 nm": 58, "650 nm": 57}, "permittivity_at_633_nm": {"ε1": 16, "ε2": 34}, "interband_ε2": {"0.5 eV": 25, "0.75 eV": 21, "1 eV": 19, "1.25 eV": 22, "1.5 eV": 22, "2 eV": 34, "3 eV": 26, "5 eV": 15}, "colour_CIELAB": {"L*": 81, "a*": -1, "b*": 1, "C*": 2}, "sunlight_absorbed_by_an_opaque_piece_percent": 41, "daylight_through_a_10_nm_film_percent": 11, "width_of_hyperbolic_range_eV": 0.0, "absorption_of_a_small_sphere_in_water_um2_per_um3": {"400 to 700 nm": 7.7, "700 to 1350 nm": 4.5}, "mean_interband_ε2_from_800_to_2500_nm": 21}, "structure": {"cell": {"a": 4.209, "c": 2.982}, "sites": [["V", "1a", 0, 0, 0], ["W", "1c", 0.5, 0.5, 0], ["Cr", "2e", 0, 0.5, 0.5]], "relaxed_in": "r²SCAN", "starting_structure": "a calculated one from the Alexandria database"}, "ground_state": {"method": "r²SCAN", "program": "dft", "energy_above_hull_meV_per_atom": 100, "magnetic_order": "ferrimagnetic"}, "notes_on_the_results": {"notes": ["The mean ε₁ first rises through zero at 1.07 eV, but with an ε₂ of 22 that is too damped to count as a plasmon. The lowest zero that is sharp, or has little loss, is the plasmon at 11.31 eV.", "Up to 8 eV, the mean ε₂ of the transitions between bands has a local peak of 36 at 2.2 eV. It is already over 1 at 0.3 eV, the lowest energy that is looked at, so no onset is given. A clear window, in which it stays under 1 just above the plasmon, is looked for only where the plasmon lies under 5 eV.", "Between 0.5 and 5 eV, a small sphere of it in water absorbs with its most prominent peak at 1.08 eV, where its cross-section for each volume is 5.0 μm² per μm³ and ε is 1.1 + 22i for the polarisation that absorbs most. By 5 eV that cross-section has risen further, to 26. The sphere's plasmon needs ε₁ near −3.5 and a small ε₂."]}, "run_times": {"this_property": ["r²SCAN single point with independent-particle optics (4 atoms, 3,872 k-points, 1,936-point k-mesh for the optics, 67 bands, k·p interpolation between the k-points, spin-polarised): 3.0 min on 4 vCPUs (Intel Xeon)."]}}